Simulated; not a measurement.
{"series": "Crystals of Ru with 2 ligands bound by 2 O, 1 ligand bound by 4 C", "what_changes": "the ligands, or the crystal's form", "about": "These values are gathered from the members' own records, and the series may have further members that aren't given here. A pair of members is compared in the methods that have both. The methods disagree on it if two put it in opposite orders, each by more than any stated margin, and it's otherwise too close to tell if one is within that margin. Signs are counted likewise. A percentage is null where the mean size is within the margin. Agreement between methods doesn't show that they're right.", "quantities": [{"quantity": "the static energy of sublimation, in kJ/mol", "methods_and_checks": ["Plane-wave PAW DFT in VASP 6.6.1, at 520 eV, without spin–orbit coupling. rev-vdW-DF2 relaxed the crystal, with its cell and in its starting symmetry unless a mode at Γ proved clearly unstable, and the free molecule. r²SCAN-D4, r²SCAN+rVV10 and, in all but the dearest crystals, PBE0-D4 are single points on those structures. The compound is taken to stay this crystal and to evaporate whole: melting, other crystal forms, the loss of a ligand and decomposition weren't calculated, so a value doesn't show that it can be sublimed. In a check against measurements, rev-vdW-DF2 met our marks for enthalpies and temperatures, but missed our mark for changes between like compounds. They're mostly halides, carbonyls, cyclopentadienyls and β-diketonates, with no amide or alkoxide. Some vibrations, single points and gases' shapes were redone after its first scores. On 69 measured crystals the enthalpy's mean error was 13% in rev-vdW-DF2, 13% in r²SCAN-D4, 19% in r²SCAN+rVV10 and 11% in PBE0-D4, with biases of +8%, +3%, +17% and +3%. Part of that is the measurements', as two of one compound differ by 13% on average, in the 39 that have several. In rev-vdW-DF2 the change between 92 like pairs was off by 14 kJ/mol (81% of its mean size), with the right sign in 40 of the 53 changes of 10 kJ/mol or more. On 29, the kelvins at which a measured pressure is reached were off by 8%, 12%, 8% and 12%, in that order of methods, and the pressures by a mean 1.0, 1.6, 1.0 and 1.7 powers of ten. For the 16 metal-organics, hypothetical packings included, log10 of the calculated pressure over the measured one averaged +1.2, +1.9, +0.1 and +2.4, and 9 M(acac)3's entropies of sublimation were 12 to 20% too high, which r²SCAN+rVV10's high enthalpies offset. Hypothetical packings were off by 24% in 25 enthalpies and 15% in 6 temperatures, in rev-vdW-DF2. The worst temperature, ZrBr4's, was off by -44%."], "members": [{"member": "Ru(C8H10)(acac)2 (C8H10 is C1=CC2C=CC1CC2; acac is CC(=O)C=C(C)[O-]) in P2_1, COD 4084661", "rev-vdW-DF2": 128.5, "r²SCAN-D4": 115.5, "r²SCAN+rVV10": 133.7, "PBE0-D4": 113.7}, {"member": "Ru(cod)(acac)2 (cod is C1CC=CCCC=C1; acac is CC(=O)C=C(C)[O-]) in P2_1/c, COD 4069664", "rev-vdW-DF2": 128.7, "r²SCAN-D4": 117.0, "r²SCAN+rVV10": 135.8, "PBE0-D4": 111.4}, {"member": "Ru(C9H12)(acac)2 (C9H12 is C1=CC2CC=CC(C1)C2; acac is CC(=O)C=C(C)[O-]) in P-1, COD 1512069", "rev-vdW-DF2": 136.9, "r²SCAN-D4": 122.5, "r²SCAN+rVV10": 141.7, "PBE0-D4": 118.8}, {"member": "Ru(C8H10O)(acac)2 (C8H10O is C1=CC2CC=CC(C1)O2; acac is CC(=O)C=C(C)[O-]) in P-1, COD 1512073", "rev-vdW-DF2": 144.9, "r²SCAN-D4": 131.1, "r²SCAN+rVV10": 152.4, "PBE0-D4": 124.2}, {"member": "Ru(C10H14)(acac)2 (C10H14 is CC1=CCC2C=CCC1C2; acac is CC(=O)C=C(C)[O-]) in P2_1, COD 1512071", "rev-vdW-DF2": 128.0, "r²SCAN-D4": 115.0, "r²SCAN+rVV10": 135.0, "PBE0-D4": 110.0}, {"member": "Ru(C10H14)(acac)2 (C10H14 is CC1=CCC2C=CCC1C2; acac is CC(=O)C=C(C)[O-]) in P2_1/c, COD 1512070", "rev-vdW-DF2": 132.3, "r²SCAN-D4": 119.0, "r²SCAN+rVV10": 138.8, "PBE0-D4": 113.3}, {"member": "Ru(C11H16)(acac)2 (C11H16 is CC1=CCC2CC1CC=C2C; acac is CC(=O)C=C(C)[O-]) in C2/c, COD 1512072", "rev-vdW-DF2": 128.5, "r²SCAN-D4": 115.1, "r²SCAN+rVV10": 135.2, "PBE0-D4": 109.4}], "agreement": {"margin": 2.0, "all methods": {"on_each_member's_sign": {"agree": 7, "disagree": 0}, "on_each_pair's_order": {"agree": 13, "disagree": 1, "too_close_to_tell": 7}}, "r²SCAN-D4 against rev-vdW-DF2": {"on_each_member's_sign": {"agree": 7, "disagree": 0}, "on_each_pair's_order": {"agree": 14, "disagree": 0, "too_close_to_tell": 7}, "mean_difference": -13.2, "mean_absolute_difference_as_percent_of_the_mean_size": 10.0, "mean_absolute_difference_in_changes_between_members_as_percent_of_their_mean_size": 14.2}, "r²SCAN+rVV10 against rev-vdW-DF2": {"on_each_member's_sign": {"agree": 7, "disagree": 0}, "on_each_pair's_order": {"agree": 15, "disagree": 0, "too_close_to_tell": 6}, "mean_difference": 6.4, "mean_absolute_difference_as_percent_of_the_mean_size": 4.8, "mean_absolute_difference_in_changes_between_members_as_percent_of_their_mean_size": 17.4}, "PBE0-D4 against rev-vdW-DF2": {"on_each_member's_sign": {"agree": 7, "disagree": 0}, "on_each_pair's_order": {"agree": 13, "disagree": 0, "too_close_to_tell": 8}, "mean_difference": -18.1, "mean_absolute_difference_as_percent_of_the_mean_size": 13.7, "mean_absolute_difference_in_changes_between_members_as_percent_of_their_mean_size": 31.3}}}]}